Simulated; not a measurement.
{"formula": "TiRhZn6", "space_group": "P-6m2", "property": "optical response and colour of a metal", "method": {"name": "r²SCAN", "program": "dft", "known_error": "In our tests on 21 metals, its reflectance near 633 nm missed the measured one by 4 percentage points in the median, but by 19 to 28 in copper, TiN and AuAl₂, and in an earlier test by 38 in VN."}, "notes": ["The spectrum is that of independent particles, without local fields or spin–orbit coupling. The free electrons' damping isn't calculated, but taken as 0.1 eV. The transitions between bands are smeared by 0.1 eV, and their lifetimes, which would smooth peaks and dips, are left out.", "A reflectance is a flat surface's at normal incidence, and the colour is that of its mirror reflection in daylight. They and ε are means over polarisations. The film is free-standing and has that mean ε, and the sunlight is AM1.5G. The sphere is far smaller than the wavelength, and a value for a range is a mean over photon energy. The dip is the lowest clear local minimum from 390 to 750 nm, and its place is only rough.", "The lowest plasmon is taken as the first energy at which ε₁ rises through zero with an ε₂ under 2, or under 5 if that zero is sharp. The strongest peak of energy loss can lie far higher. Over 8 eV ε₁ often grazes zero, so the plasmon can be many eV wide, and another zero could have counted. Its energy hasn't been tested against measurement."], "structure": {"cell": {"a": 5.474, "c": 4.3}, "sites": [["Ti", "1a", 0, 0, 0], ["Rh", "1d", "1/3", "2/3", 0.5], ["Zn", "3j", 0.5027, 0.4973, 0], ["Zn", "3k", 0.8329, 0.1671, 0.5]], "relaxed_in": "r²SCAN", "starting_structure": "a calculated one from the Alexandria database"}, "values": {"unscreened_plasma_energy_of_free_electrons_eV": 2.46, "least_unscreened_plasma_energy_over_polarisations_eV": 2.4, "polarisation_of_plasmon_and_onset": "none, as they are those of the mean ε", "lowest_plasmon_eV": 14.61, "interband_onset_eV": null, "reflectance_percent": {"450 nm": 52, "550 nm": 49, "633 nm": 53, "650 nm": 53}, "permittivity_at_633_nm": {"ε1": 5.1, "ε2": 23}, "dip_in_reflectance": {"wavelength_nm": 490, "reflectance_percent": 44}, "interband_ε2": {"0.5 eV": 37, "0.75 eV": 43, "1 eV": 35, "1.25 eV": 28, "1.5 eV": 19, "2 eV": 21, "3 eV": 27, "5 eV": 13}, "colour_CIELAB": {"L*": 75, "a*": 4, "b*": -3, "C*": 5}, "sunlight_absorbed_by_an_opaque_piece_percent": 47, "daylight_through_a_10_nm_film_percent": 23, "width_of_hyperbolic_range_eV": 0.0, "absorption_of_a_small_sphere_in_water_um2_per_um3": {"400 to 700 nm": 9.8, "700 to 1350 nm": 4.8}, "mean_interband_ε2_from_800_to_2500_nm": 33}, "ground_state": {"method": "r²SCAN", "program": "dft", "energy_above_hull_meV_per_atom": 86, "magnetic_order": "none"}, "notes_on_the_results": {"notes": ["The free electrons' plasma energy is 2.46 eV (2.4 across c and 2.6 along c). The mean ε₁ first rises through zero at 0.30 eV, but with an ε₂ of 51 that is too damped to count as a plasmon. The lowest zero that is sharp, or has little loss, is the plasmon at 14.61 eV.", "Up to 8 eV, the mean ε₂ of the transitions between bands has local peaks of 44 at 0.7 eV, 25 at 1.8 eV, 29 at 2.9 eV and 13 at 5.1 eV. It is already over 1 at 0.3 eV, the lowest energy that is looked at, so no onset is given. A clear window, in which it stays under 1 just above the plasmon, is looked for only where the plasmon lies under 5 eV.", "At 633 nm, depending on the polarisation, it reflects 56% across c and 47% along c, a contrast of 8 points by the unrounded values.", "Between 0.5 and 5 eV, a small sphere of it in water absorbs with its most prominent peak at 3.91 eV, where its cross-section for each volume is 43 μm² per μm³ and ε is −1.1 + 8.6i for the polarisation that absorbs most. The sphere's plasmon needs ε₁ near −3.5 and a small ε₂.", "From 4.23 eV to 4.68 eV, ε₁ is negative for one polarisation and positive for another, and that is the widest of several such stretches. But to count as hyperbolic it has to be larger in size than ε₂ in both, and no such range is 0.05 eV wide. Within that stretch it comes nearest at 4.32 eV, where ε is 1.2 + 9.0i across c and −0.52 + 11i along c."]}, "run_times": {"this_property": ["r²SCAN single point with independent-particle optics (8 atoms, 640 k-points, 97 bands, k·p interpolation between the k-points): 1.7 min on 4 vCPUs (Intel Xeon)."]}}